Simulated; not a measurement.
{"formula": "Rb4LaCe3S8", "space_group": "R-3m", "property": "effective masses", "method": {"name": "r²SCAN+rVV10 without spin–orbit coupling or phonons, as the bare bands' conductivity masses, averaged over each edge's carriers at 300 K", "program": "The DFT code and BoltzTraP2 26.3.1", "known_error": "We have no test on magnets or on bands as narrow as its holes', whose masses depend strongly on the functional, and whose real carriers often hop as small polarons."}, "notes": ["A carrier's mass is the harmonic mean over directions.", "The distance to the next band is the least at one k-point, among the states within 0.1 eV of the edge.", "A density-of-states mass is that of one band with both spins which would hold as many carriers.", "Spin–orbit coupling splits a degenerate valence top, and can make the holes' density-of-states mass lighter.", "The moments are held in their order, which a real crystal may have lost at 300 K. Another order, even of nearly the same energy, can halve or double a heavy mass.", "Values are capped at 50 mₑ. A heavier mass is only rough, and the interpolation's noise can make it far too light.", "The calculated cell is nearly 4 copies of a smaller one. That folds the bands, so the next band can be the same one, brought from another wavevector.", "The remaining notes are on the crystal's structure and ground state.", "r²SCAN leaves the 4f electron of trivalent Ce at the Fermi level, which can make an insulator a metal. A partly filled 4f shell has several states in r²SCAN, and a calculation can end in one that is up to 0.1 eV per atom above the lowest.", "r²SCAN+rVV10 can choose the wrong magnetic order, or give one to a crystal that really has none."], "caution": "Some of these results are doubtful; see the notes after them.", "structure": {"cell": {"a": 8.512, "c": 22.786}, "sites": [["Rb", "3a", 0, 0, 0], ["Rb", "9e", 0.5, 0, 0], ["La", "3b", 0, 0, 0.5], ["Ce", "9d", 0.5, 0, 0.5], ["S", "6c", 0, 0, 0.233], ["S", "18h", 0.1654, 0.8346, 0.1]], "relaxed_in": "r²SCAN+rVV10", "starting_structure": "a calculated one from the Alexandria database"}, "values": {"electron_mass_mₑ": 2.8, "electron_masses_by_direction_mₑ": {"in the ab plane": 3.4, "along c": 2.1}, "electron_density_of_states_mass_mₑ": 2.2, "effective_density_of_conduction_states_at_300_K_per_cm3": 8e+19, "distance_to_the_next_conduction_band_of_its_spin_eV": 0.0, "distance_to_the_conduction_bottom_of_the_other_spin_eV": 0.11, "hole_mass_mₑ": "over 50", "hole_masses_by_direction_mₑ": {"in the ab plane": "over 50", "along c": "over 50"}, "hole_density_of_states_mass_mₑ": 23, "effective_density_of_valence_states_at_300_K_per_cm3": 2.8e+21, "distance_to_the_next_valence_band_of_its_spin_eV": 0.0, "distance_to_the_valence_top_of_the_other_spin_eV": 2.04}, "ground_state": {"method": "r²SCAN+rVV10", "program": "dft", "energy_above_hull_meV_per_atom": 0, "magnetic_order": "ferromagnetic", "kind_of_order_is_decided_in_this_method": false}, "notes_on_the_results": {"notes": ["Two bands of one spin meet at the conduction bottom, to within 5 meV.", "Holes: 110 mₑ in the ab plane and 3300 along c, with a harmonic mean of 160. Their density-of-states mass, that of one band with both spins which would hold as many carriers as all their valleys do, is 23.2 mₑ. Two bands of one spin meet at the edge, to within 5 meV. The other spin's edge lies about 2.04 eV lower.", "The gap of these bands, 0.84 eV, is well under HSE06's, 3.00, so their edges may be other states than the real ones, or have other shapes.", "The conduction band may be cerium's 4f, which r²SCAN misplaces.", "The remaining notes are on the crystal's structure and ground state.", "The magnetic order is undecided, since the lowest states are too close to rank with confidence.", "Beside the open 4f shell of trivalent Ce, the gap in r²SCAN+rVV10 usually opens at the 4f levels, and one of this size was typically a third of HSE06's in our tests."]}, "run_times": {"this_property": ["r²SCAN+rVV10 single point with band energies, 6 runs (16 atoms, 108 k-points, spin-polarised): from 66 s (bands at 82 k-points) to 3.7 min (bands at 320 k-points) on 16 vCPUs, summing to 13 min.", "BoltzTraP2, band interpolation and Boltzmann transport (16 atoms, 17 bands, 144 irreducible k-points): 10 s on 4 vCPUs (AMD EPYC).", "Together these used 3.5 vCPU-hours."]}}